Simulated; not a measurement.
{"formula": "BeSnN2", "space_group": "I-42d", "property": "piezoelectric response", "method": {"name": "r²SCAN, from the Berry phases and stresses of strained cells, the Born charges and the vibrations at Γ, at 0 K", "program": "dft", "known_error": "In our tests of r²SCAN on three crystals like wurtzite, d₃₃ was 2 to 20% from the measured one, and a soft crystal's coefficients, or those whose electrons' and atoms' parts largely cancel, can be much further off."}, "notes": ["The coefficients are the independent ones of one domain, in Voigt's notation, with x along a and y in the plane of a and b. e is for a held strain, and d for a free crystal. Both change sign in the inverted crystal.", "The values leave out spin–orbit coupling.", "The remaining notes are on the crystal's structure and ground state.", "The gap in r²SCAN is typically 20 to 30% too narrow, by our tests."], "caution": "Some of these results are doubtful; see the notes after them.", "values": {"largest_longitudinal_e_C_per_m2": 0.2, "largest_longitudinal_d_pC_per_N": 0.7, "largest_shear_d_pC_per_N": 3.0, "size_of_hydrostatic_d_pC_per_N": 0.0, "largest_longitudinal_g_mV_m_per_N": 7.0, "largest_thickness_coupling_k2_percent": 0.1, "largest_shear_thickness_coupling_k2_percent": 0.4, "largest_clamped_film_e31f_C_per_m2": 0.41, "largest_harvesting_figure_GPa": 1.6, "e_C_per_m2": {"e14": 0.05, "e36": 0.41}, "d_pC_per_N": {"d14": 0.4, "d36": 3.0}, "elastic_constants_GPa": {"C11": 254, "C12": 134, "C13": 123, "C33": 257, "C44": 136, "C66": 138}}, "structure": {"cell": {"a": 4.433, "c": 8.963}, "sites": [["Be", "4a", 0, 0, 0], ["Sn", "4b", 0, 0, 0.5], ["N", "8d", 0.1978, 0.25, 0.125]], "relaxed_in": "r²SCAN", "starting_structure": "a calculated one from the Open Quantum Materials Database"}, "ground_state": {"method": "r²SCAN", "program": "dft", "energy_above_hull_meV_per_atom": 85, "magnetic_order": "none"}, "notes_on_the_results": {"notes": ["The longitudinal e is largest in size along (x, y, z) = (0.58, 0.58, 0.58), at +0.20 C/m². Of that, −0.84 comes from the electrons with the atoms held, and +1.04 from the atoms' shifts.", "A plate's most nearly longitudinal thickness vibration has a coupling k² of up to 0.1%, with the plate's normal along (x, y, z) = (0.56, 0.56, 0.61). Along it, the static permittivity with the cell held is 11.6, and the stiffness against stretching is 351 GPa. A shear thickness vibration's k² is up to 0.4%, with the normal along (x, y, z) = (0.71, 0.00, 0.70). Its motion is along (x, y, z) = (0.00, 1.00, 0.00), with an e of 0.23 C/m² in size and a stiffness at zero field of 137 GPa. The static permittivity along that normal is 11.8.", "In a film that its substrate holds in the plane, the transverse coefficient e₃₁,f, which is the charge on its faces for a stretch in the plane, is up to 0.41 C/m² in size, with the film's normal along c. With that normal, e₃₁,f is −0.41 C/m² for a stretch along (x, y, z) = (0.71, −0.71, 0.00), against +0.41 for one across that. Of the −0.41, +0.79 comes from the electrons with the atoms held, and −1.20 from the atoms' shifts, to which the vibration at 316 cm⁻¹ (49% N, 30% Be and 21% Sn, by kinetic energy) gives −0.87. The harvesting figure e₃₁,f²/ε is up to 1.6 GPa, with the normal along c, where the film's relative permittivity is 12.3.", "In size, the largest longitudinal d is 0.7 pC/N, along (x, y, z) = (0.58, 0.58, 0.58). The largest voltage coefficient g of a plate with electrodes on its faces, which is d over the free crystal's permittivity, both along its normal, is 7.0 mV m/N, along (x, y, z) = (0.58, 0.58, 0.56). The largest shear coefficient of any cut is 3.0 pC/N in size, with the field along c, and the shear in the plane normal to the field. The crystal isn't polar, so an equal pressure on all sides gives no polarisation.", "The electrons' and the atoms' parts largely cancel, so e and the figures that follow from it are rough.", "The remaining notes are on the crystal's structure and ground state.", "Another structure of this formula, one built by analogy with a form of BeSiN₂, in space group Pna2_1, lies 28 meV per atom below the crystal."]}, "run_times": {"this_property": ["r²SCAN DFPT Γ-point phonons, permittivity and Born charges with their ground state (8 atoms, 200 k-points, further k-points of its own for the field's response): 22 s on 16 vCPUs (Intel Xeon).", "r²SCAN single point with Berry-phase polarisation, 5 runs (8 atoms, 8×8×8 k-mesh): 5 to 8 s each on 4 vCPUs (AMD EPYC), summing to 33 s.", "Together these used 8.1 vCPU-minutes."]}}